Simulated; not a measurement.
{"formula": "C14H4N4F6", "space_group": "P-1", "property": "band gap under pressure", "method": {"name": "r²SCAN+rVV10, from cells of slightly less and more volume with the shape and atoms relaxed, at 0 K", "program": "dft", "known_error": "In our tests of r²SCAN on nine mostly stiff crystals without moments, the gap's dE/d ln V was on average 1.0 eV from the measured one and its dE/dP 7 meV per GPa, though a soft crystal's error per GPa can be many times that."}, "notes": ["Its molecules, chains or layers are only weakly bound to one another, so the modulus, and any slope per GPa, is rough.", "The remaining notes are on the crystal's structure and ground state.", "In a crystal of molecules, the gap in r²SCAN+rVV10 was typically 35 to 45% narrower than by G₀W₀ in our tests."], "caution": "Some of these results are doubtful; see the notes after them.", "values": {"gap_slope_with_pressure_meV_per_GPa": -41.2, "gap_slope_with_log_volume_eV": 0.56, "least_direct_gap_slope_with_log_volume_eV": 0.45, "hydrostatic_bulk_modulus_GPa": 13.6}, "structure": {"cell": {"a": 4.58, "b": 8.364, "c": 8.471, "alpha": 105.83, "beta": 103.53, "gamma": 99.4}, "sites": [["C", "2i", 0.0067, 0.2089, 0.4612], ["C", "2i", 0.0465, 0.0425, 0.4462], ["C", "2i", 0.1358, 0.7121, 0.4146], ["C", "2i", 0.1848, 0.9643, 0.3231], ["C", "2i", 0.2301, 0.7963, 0.3115], ["C", "2i", 0.2243, 0.2032, 0.2463], ["C", "2i", 0.3252, 0.3037, 0.1351], ["H", "2i", 0.1627, 0.5835, 0.4047], ["H", "2i", 0.3387, 0.7381, 0.2174], ["N", "2i", 0.1013, 0.2902, 0.3592], ["N", "2i", 0.2737, 0.0473, 0.2204], ["F", "2i", 0.0922, 0.3628, 0.0609], ["F", "2i", 0.4224, 0.2114, 0.012], ["F", "2i", 0.4428, 0.5573, 0.7678]], "relaxed_in": "r²SCAN+rVV10", "starting_structure": "a measured one from the Crystallography Open Database"}, "ground_state": {"method": "r²SCAN+rVV10", "program": "dft", "energy_above_hull_meV_per_atom": 226, "band_gap_eV": 2.28, "magnetic_order": "none"}, "notes_on_the_results": {"notes": ["With 2% less and more volume (steps of 0.02 in ln V), and the shape and atoms relaxed, the pressure changes by +0.30 and −0.25 GPa, which is a bulk modulus of 13.6 GPa. Each 1% of volume changes a by 0.44%, b by 0.21% and c by 0.29%, and the angles too.", "The r²SCAN+rVV10 gap changes by −11 meV when squeezed and by +11 meV when stretched, so dE/d ln V is 0.56 eV and dE/dP is −41.2 meV per GPa.", "The least direct gap changes by −9 meV when squeezed and by +9 meV when stretched, so its dE/d ln V is 0.45 eV and its dE/dP is −33.4 meV per GPa.", "A slope of under 1 eV in the volume is within the method's error, so even its sign is unsure."]}, "run_times": {"this_property": ["r²SCAN+rVV10 relaxation in a fixed cell, 11 runs (28 atoms, 160 k-points): from 10 s (1 step) to 53 s (7 steps) on 16 vCPUs, summing to 5.3 min.", "r²SCAN+rVV10 single point with band energies, 3 runs (28 atoms, 36 k-points, bands at 68 k-points): 6 to 8 s each on 16 vCPUs (AMD EPYC), summing to 21 s.", "Together these used 91 vCPU-minutes."]}}